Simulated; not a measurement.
{"formula": "Ca2Au9Sn", "space_group": "R-3m", "property": "electric field gradients and quadrupole couplings", "method": {"name": "r²SCAN", "program": "dft", "known_error": "These runs use's own PAW data, which differ from the ground state's."}, "notes": ["The gradients are for atoms at rest. Vzz is the tensor's principal value of largest size. A coupling is the size of eQVzz/h, for the isotope's tabulated quadrupole moment Q (Stone, IAEA, INDC(NDS)-0833, 2021). A site's number counts its element's sites in the structure's order.", "Spin–orbit coupling is left out, which can move the gradients at and beside Au and Sn. In our tests it moved some heavy elements' by next to nothing, and Bi's in Bi₂Se₃ by over half."], "caution": "Some of these results are doubtful; see the notes after them.", "structure": {"cell": {"a": 5.618, "c": 27.42}, "sites": [["Ca", "6c", 0, 0, 0.364], ["Au", "3a", 0, 0, 0], ["Au", "6c", 0, 0, 0.1669], ["Au", "18h", 0.164, 0.836, 0.7475], ["Sn", "3b", 0, 0, 0.5]], "relaxed_in": "r²SCAN", "starting_structure": "a calculated one from the Alexandria database"}, "values": {"sites": {"Ca": {"Vzz_1e21_V_per_m2": 0.35, "asymmetry": 0.0, "isotope": "43Ca", "quadrupole_coupling_size_MHz": 0.342, "highest_NQR_line_MHz": 0.073}, "Au1": {"Vzz_1e21_V_per_m2": -29.0, "asymmetry": 0.0, "Vzz_axis": "along c", "isotope": "197Au", "quadrupole_coupling_size_MHz": 384, "highest_NQR_line_MHz": 192}, "Au2": {"Vzz_1e21_V_per_m2": -17.3, "asymmetry": 0.0, "Vzz_axis": "along c", "isotope": "197Au", "quadrupole_coupling_size_MHz": 229, "highest_NQR_line_MHz": 114}, "Au3": {"Vzz_1e21_V_per_m2": -23.3, "asymmetry": 0.77, "Vzz_axis": "at 32° to its shortest bond (to Au)", "isotope": "197Au", "quadrupole_coupling_size_MHz": 309, "highest_NQR_line_MHz": 169}, "Sn": {"Vzz_1e21_V_per_m2": -10.8, "asymmetry": 0.0}}}, "ground_state": {"method": "r²SCAN", "program": "dft", "energy_above_hull_meV_per_atom": 101, "magnetic_order": "none"}, "notes_on_the_results": {"notes": ["By Löwdin's projections in the DFT code, Au1's d orbitals hold 9.72 electrons, and dxy + dx²−y² − (dxz + dyz)/2 − dz² is +0.03, with z along the axis of Vzz; Au2's d orbitals hold 9.76 electrons, and dxy + dx²−y² − (dxz + dyz)/2 − dz² is 0.00, with z along the axis of Vzz; Au3's d orbitals hold 9.72 electrons, and dxy + dx²−y² − (dxz + dyz)/2 − dz² is +0.02, with z along the axis of Vzz. These counts move charge from anions to cations, so they compare only between sites with like neighbours, and to about 0.03 electron. A positive imbalance makes Vzz more positive, but uneven p orbitals, which aren't counted, often outweigh it.", "The gradient at Au1, Au2 and Au3 is less sure than the known error says. Those of linear gold(I) were 11 to 38% too small, and those of square-planar gold(III) up to 1.9 mm/s off, most of all where the measured one is near zero.", "At Ca and Sn, a coarser mesh of k-points may change the gradient by up to a quarter, or by 0.04 × 10²¹ V/m² where it is small."]}, "run_times": {"this_property": ["r²SCAN single point with electric field gradients (12 atoms, 864 k-points): 3.0 min on 4 vCPUs (Intel Xeon).", "r²SCAN single point with electric field gradients on a coarser k-mesh as a check (12 atoms, 392 k-points): 28 s on 4 vCPUs (Intel Xeon).", "r²SCAN single point (12 atoms, 392 k-points): 60 s on 4 vCPUs (Intel Xeon).", "Together these used 18 vCPU-minutes."]}}